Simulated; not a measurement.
{"formula": "Sr18Co12O35", "space_group": "P1", "property": "band gap", "method": {"name": "HSE06, without phonons or spin–orbit coupling", "program": "dft", "known_error": "In our tests on 44 magnetic insulators of 3d metals, HSE06 missed the measured gap, mostly an edge of absorption, by 0.7 eV on average, and was usually too wide."}, "notes": ["Whether the gap is direct is left open, since the calculated cell is nearly 2 copies of a smaller one, whose bands it folds together.", "The remaining notes are on the crystal's structure and ground state.", "r²SCAN+U can choose the wrong magnetic order, or give one to a crystal that really has none.", "With a U, an order of the d orbitals can distort a crystal far more than it really does."], "caution": "The crystal's structure or ground state is in some doubt; see the notes after the results.", "structure": {"cell": {"a": 7.645, "b": 11.918, "c": 11.923, "alpha": 118.84, "beta": 99.23, "gamma": 99.17}, "sites": [["Sr", "1a", 0, 0, 0], ["Sr", "1a", 0.0014, 0.6366, 0.3585], ["Sr", "1a", 0.1593, 0.9724, 0.6923], ["Sr", "1a", 0.1639, 0.3377, 0.3346], ["Sr", "1a", 0.1668, 0.1669, 0.527], ["Sr", "1a", 0.3182, 0.4733, 0.8344], ["Sr", "1a", 0.3265, 0.2919, 0.0352], ["Sr", "1a", 0.329, 0.6714, 0.649], ["Sr", "1a", 0.4907, 0.8054, 0.1654], ["Sr", "1a", 0.4958, 0.6364, 0.3592], ["Sr", "1a", 0.5016, 0.0032, 0.0016], ["Sr", "1a", 0.6705, 0.3341, 0.3354], ["Sr", "1a", 0.6718, 0.9733, 0.6915], ["Sr", "1a", 0.6804, 0.167, 0.5276], ["Sr", "1a", 0.8294, 0.6691, 0.6472], ["Sr", "1a", 0.8355, 0.4732, 0.8338], ["Sr", "1a", 0.8368, 0.2912, 0.0336], ["Sr", "1a", 0.9942, 0.8047, 0.1644], ["Co", "1a", 0.1645, 0.5532, 0.1056], ["Co", "1a", 0.167, 0.7464, 0.9184], ["Co", "1a", 0.3306, 0.8856, 0.4406], ["Co", "1a", 0.3331, 0.0845, 0.25], ["Co", "1a", 0.4966, 0.2162, 0.7725], ["Co", "1a", 0.4976, 0.4163, 0.5769], ["Co", "1a", 0.6662, 0.5444, 0.1213], ["Co", "1a", 0.6665, 0.7643, 0.9052], ["Co", "1a", 0.8308, 0.8827, 0.439], ["Co", "1a", 0.8322, 0.0814, 0.2452], ["Co", "1a", 0.9981, 0.2146, 0.7736], ["Co", "1a", 0.9989, 0.4143, 0.578], ["O", "1a", 0.003, 0.5212, 0.4826], ["O", "1a", 0.0048, 0.1179, 0.8808], ["O", "1a", 0.0074, 0.3337, 0.6958], ["O", "1a", 0.0693, 0.0614, 0.2626], ["O", "1a", 0.0687, 0.903, 0.4205], ["O", "1a", 0.1517, 0.6307, 0.9785], ["O", "1a", 0.1593, 0.8221, 0.813], ["O", "1a", 0.1613, 0.4511, 0.1955], ["O", "1a", 0.2496, 0.2412, 0.8007], ["O", "1a", 0.2523, 0.7421, 0.2657], ["O", "1a", 0.2526, 0.9091, 0.0947], ["O", "1a", 0.2543, 0.4409, 0.6072], ["O", "1a", 0.328, 0.7912, 0.534], ["O", "1a", 0.3327, 0.1737, 0.1518], ["O", "1a", 0.411, 0.0583, 0.5931], ["O", "1a", 0.4114, 0.2243, 0.4235], ["O", "1a", 0.4195, 0.5303, 0.0697], ["O", "1a", 0.4231, 0.7113, 0.8913], ["O", "1a", 0.498, 0.518, 0.4837], ["O", "1a", 0.501, 0.1352, 0.8776], ["O", "1a", 0.514, 0.3383, 0.7161], ["O", "1a", 0.5933, 0.903, 0.4228], ["O", "1a", 0.594, 0.0629, 0.2639], ["O", "1a", 0.6575, 0.8439, 0.8014], ["O", "1a", 0.6605, 0.4406, 0.2008], ["O", "1a", 0.7434, 0.7245, 0.251], ["O", "1a", 0.7435, 0.8946, 0.0853], ["O", "1a", 0.7688, 0.4393, 0.6052], ["O", "1a", 0.7714, 0.2391, 0.7997], ["O", "1a", 0.8272, 0.1696, 0.1443], ["O", "1a", 0.8309, 0.7843, 0.5297], ["O", "1a", 0.877, 0.7119, 0.8908], ["O", "1a", 0.8796, 0.5303, 0.069], ["O", "1a", 0.9175, 0.059, 0.6025], ["O", "1a", 0.9179, 0.2441, 0.4217]], "relaxed_in": "r²SCAN+U (U = 2.3 eV on Co)", "starting_structure": "a calculated one from the Materials Project"}, "values": {"band_gap_eV": 2.39, "gap_type": null, "least_direct_gap_eV": null, "sizes_of_the_largest_moments_within_atomic_spheres_μB": {"Co": 2.89, "O": 0.21}}, "ground_state": {"method": "r²SCAN+U", "program": "dft", "energy_above_hull_meV_per_atom": 18, "band_gap_eV": 1.12, "magnetic_order": "ferrimagnetic", "kind_of_order_is_decided_in_this_method": false}, "notes_on_the_results": {"notes": ["The remaining notes are on the crystal's structure and ground state.", "The crystal's relaxation began in space group Cm with 65 atoms in the primitive cell, and didn't keep that symmetry.", "The magnetic order is undecided, since the lowest states are too close to rank with confidence. Its opposed Co moments are equal, as in an antiferromagnet, and it counts as ferrimagnetic only because no symmetry relates their sites.", "Against the structure on which the magnetic orders were first compared, the lowest one's relaxation shifts atoms by up to 0.19 Å."]}, "run_times": {"this_property": ["HSE06 single point with band energies (65 atoms, 8 k-points, bands at 2 k-points, spin-polarised): 4.9 min on 32 vCPUs (AMD EPYC)."]}}